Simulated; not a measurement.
{"formula": "Cr2O3", "space_group": "R-3c", "property": "an insulator's onset of absorption, refractive index and limiting solar efficiency", "method": {"name": "an absorption spectrum, starting from the crystal as relaxed in r²SCAN+U (U = 1 eV on Cr)", "program": "Our DFT code; VASP 6.6.1", "settings": {"gap": "G0W0", "wavelength": 589, "thickness": 500}, "run_in": "r²SCAN+U", "by_quantity": ["optical gap: r²SCAN+U with independent particles and G₀W₀'s gap, where absorption reaches 1 per μm; by direct transitions alone, 0.06 eV above the indirect gap", "band gap: G₀W₀ from r²SCAN; by VASP", "birefringence: r²SCAN+U with independent particles and G₀W₀'s gap, at 589 nm; in size", "birefringence: r²SCAN+U with independent particles and G₀W₀'s gap, at long wavelengths; in size", "electronic permittivity: r²SCAN+U with independent particles and G₀W₀'s gap; a mean over directions", "refractive index: r²SCAN+U with independent particles and G₀W₀'s gap, at 589 nm; a mean over directions", "refractive index: r²SCAN+U with independent particles and G₀W₀'s gap, at long wavelengths; a mean over directions"], "in_general": "Direct transitions are summed as independent particles, usually on r²SCAN's bands, and all are moved by one shift, to the chosen method's least direct gap. Excitons, local fields, phonons and spin–orbit coupling are left out. Abbe numbers are typically a quarter too high, and absorption near the edge is often only half the measured. Our DFT code gives the shifted dielectric function and the gap's transitions, from few k-points, since it interpolates by k·p theory. Our own scripts work out the absorption, indices, Kane energy and a film's limiting efficiency under NREL's ASTM G173 spectrum.", "caveats": ["A shift to G₀W₀'s gap, with no excitons to draw the absorption back down, tends to make the index and its dispersion too low, most where the gap is wide."]}, "notes": ["In a magnet one shift for all transitions is crude, and those within an ion's own shell, which colour many such crystals, are missing.", "A shift to G₀W₀'s gap, with no excitons to draw the absorption back down, tends to make the index and its dispersion too low, most where the gap is wide. Our tests of the index and the Abbe number were with HSE06's gap."], "structure": {"cell": {"a": 4.966, "c": 13.635}, "sites": [["Cr", "12c", 0, 0, 0.1525], ["O", "18e", 0.3057, 0, 0.25]], "relaxed_in": "r²SCAN+U (U = 1 eV on Cr)", "starting_structure": "a measured one from the Crystallography Open Database"}, "values": {"photon_energy_at_which_absorption_reaches_1_per_μm_in_eV": "3.51 (by direct transitions alone, 0.06 eV above the indirect gap)", "height_of_the_onset_of_absorption_above_the_band_gap_in_eV": 0.06, "Kane_energy_of_the_transition_across_the_least_direct_gap_in_eV": 0.02, "spread_of_the_onset_of_absorption_between_polarisations_in_eV": 0.0, "absorption_coefficient_at_589_nm_in_per_μm": 0, "limiting_solar_efficiency_of_a_film_500_nm_thick_in_%": 1.2, "refractive_index_at_589_nm": 2.51, "refractive_index_at_589_nm_if_that_lies_below_the_direct_gap": 2.51, "long-wave_refractive_index_by_independent_particles": 2.39, "electronic_permittivity_by_independent_particles": 5.7, "birefringence_at_589_nm": 0.052, "birefringence_at_589_nm_if_that_lies_below_the_direct_gap": 0.052, "long-wave_birefringence_by_independent_particles": 0.037, "Abbe_number": 14.1, "band_gap_by_G₀W₀_to_which_the_spectrum_is_moved_in_eV": "3.45 (by VASP)"}, "notes_on_the_results": {"notes": ["Optical spectrum by independent particles, in our DFT code with r²SCAN+U, without excitons, local fields, phonons or spin–orbit coupling. Every transition is moved up by 0.40 eV, which makes the least direct gap the same as in VASP's G₀W₀ from r²SCAN, 3.50 eV. The band gap in VASP's G₀W₀ from r²SCAN is 3.45 eV, and without phonons nothing is absorbed between the two.", "The transition across r²SCAN+U's least direct gap, at the zone-boundary point k = (0, 0.5, 1), is weak: its Kane energy 2|p|²/m is 0.02 eV, as a mean over polarisations (0.04 across c and 0.00 along c). That is summed over the 2 transitions within about 0.03 eV of the lowest. The first one at that point whose mean Kane energy is 1 eV or more lies 2.59 eV higher.", "Averaged over polarisations, absorption reaches 1 per μm (10⁴ cm⁻¹) at 3.51 eV, which is 0.06 eV above the band gap of 3.45 eV, and 10 per μm at 3.66 eV. At 589 nm (2.10 eV) there is none.", "Up to 11 eV, the mean ε₂ has peaks of 5.5 at 4.5 eV, 9.0 at 6.3 eV and 6.1 at 8.2 eV.", "With the ions held, the mean permittivity is 5.70 in the static limit, for a long-wave index of 2.39 and a birefringence of 0.037. At 589 nm the mean refractive index is 2.51 (2.49 across c and 2.55 along c), with a birefringence of 0.052. The mean index rises by 0.1070 from 656 to 486 nm, for an Abbe number of 14.1.", "So wide a gap takes little sunlight: a film 500 nm thick would have a limiting efficiency of 1.2%."]}, "run_times": {"this_calculation": ["Our DFT code, r²SCAN+U single point with band energies (10 atoms, 432 k-points, bands at 2 k-points, spin-polarised): 36 s on 4 vCPUs (Intel Xeon).", "Our DFT code, r²SCAN+U single point with independent-particle optics, 2 runs (10 atoms, 432 k-points, spin-polarised): 62 s (1 k-point for the optics, 35 empty bands) and 4.6 min (45 empty bands) on 4 vCPUs."]}}